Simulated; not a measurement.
{"formula": "Co8O2(AsO6)(AsO4)2", "space_group": "C2/m", "property": "effective masses", "method": {"name": "r²SCAN+U without spin–orbit coupling or phonons, as the bare bands' conductivity masses, averaged over each edge's carriers at 300 K", "program": "The DFT code and BoltzTraP2 26.3.1", "known_error": "Our tests don't cover masses that fail their checks, or that are from a gap under 0.1 eV."}, "notes": ["Values are capped at 50 mₑ. A heavier mass is only rough, and the interpolation's noise can make it far too light.", "These masses can depend strongly on the U, and with the same U two codes differed by a quarter in one of our tests. Real carriers in such a crystal may hop as small polarons, which are left out.", "The remaining notes are on the crystal's structure and ground state.", "In our tests on oxides, the gap in r²SCAN with a U missed measured ones by 0.5 eV on average, and was about as often too wide as too narrow.", "r²SCAN+U can choose the wrong magnetic order, or give one to a crystal that really has none."], "caution": "Some of these results are doubtful; see the notes after them.", "structure": {"cell": {"a": 10.475, "b": 6.066, "c": 9.877, "beta": 111.35}, "sites": [["Co", "4e", 0.25, 0.25, 0], ["Co", "4i", 0.2518, 0, 0.2666], ["Co", "8j", 0.006, 0.2616, 0.2552], ["As", "2a", 0, 0, 0], ["As", "4i", 0.1887, 0, 0.5779], ["O", "4i", 0.1086, 0, 0.8887], ["O", "4i", 0.1251, 0, 0.3901], ["O", "4i", 0.3618, 0, 0.6287], ["O", "4i", 0.3681, 0, 0.1391], ["O", "8j", 0.1128, 0.2071, 0.1198], ["O", "8j", 0.1322, 0.2306, 0.6333]], "relaxed_in": "r²SCAN+U (U = 2.3 eV on Co)", "starting_structure": "a calculated one from the Materials Project"}, "values": {"electron_mass_mₑ": null, "hole_mass_mₑ": null}, "ground_state": {"method": "r²SCAN+U", "program": "dft", "energy_above_hull_meV_per_atom": 48, "magnetic_order": "antiferromagnetic", "kind_of_order_is_decided_in_this_method": false}, "notes_on_the_results": {"notes": ["Carrier masses, by BoltzTraP2 on the DFT code's bands in r²SCAN+U without spin–orbit coupling, whose gap is 0.06 eV. They are averaged over the carriers in all of a band edge's valleys at 300 K, with one relaxation time. The figures in these notes are only a guide, and aren't given as values.", "Electrons: 4.08 mₑ along b, 5.75 along a and 26000 normal to the ab plane, with a harmonic mean of 7.16. Their density-of-states mass, with all bands and valleys, is 5.98 mₑ. At the edge's own wavevector, the next band of its spin lies 2.68 eV higher. Among the states within 0.1 eV of the edge, that vertical distance falls to about 2.56 eV.", "Holes: 0.94 mₑ along b, 4.18 along a and 3000 normal to the ab plane, with a harmonic mean of 2.29. Their density-of-states mass, with all bands and valleys, is 2.49 mₑ. At the edge's own wavevector, the next band of its spin lies 0.24 eV lower. Among the states within 0.1 eV of the edge, that vertical distance falls to about 0.12 eV.", "The magnetic cell is twice as large as the crystal's primitive cell. That folds the bands, so the next band can be the same one, brought from another wavevector.", "With a gap under 0.1 eV the masses are unsure, since a slight error in the levels could close it, or change a light mass greatly.", "The remaining notes are on the crystal's structure and ground state.", "The magnetic order is undecided, since the lowest states are too close to rank with confidence."]}, "run_times": {"this_property": ["r²SCAN+U single point with band energies, 7 runs (54 atoms, 192 k-points, spin-polarised): from 1.8 min (bands at 32 k-points) to 5.7 min (bands at 160 k-points) on 16 vCPUs (AMD EPYC), summing to 30 min.", "BoltzTraP2, band interpolation and Boltzmann transport (54 atoms, 16 bands, 283 irreducible k-points): 5 s on 4 vCPUs (AMD EPYC).", "Together these used 7.9 vCPU-hours."]}}